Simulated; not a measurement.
{"property": "core-level binding energies and their shifts (XPS)", "surface": "hydroxylated β-Ga₂O₃(010), with 5.8 terminal OH and 5.8 bridging OH per nm²", "species": "What this step leaves on the surface.", "step": "First ligand exchange, on hydroxylated β-Ga₂O₃(010), with 5.8 terminal OH and 5.8 bridging OH per nm²: WF₆ binds at O–H and loses F as HF", "equation": "O–H* + WF₆ → O–WF₅* + HF", "notation": "A star marks what is bound to the surface.", "molecules": ["WF₆, tungsten hexafluoride", "HF, hydrogen fluoride"], "structure_from": "r²SCAN+rVV10 in our DFT code relaxed it, after a search with a learned potential. In that functional the step's energy is -0.90 eV, where a negative one is downhill. That doesn't show that the step occurs, and the product may have lower forms.", "series": ["Core levels after a step on several surfaces: WF₆ binds at X–H and loses F as HF, changing the surface"], "slab": "The slab was cut from the bulk crystal, with 6 planes, of which the lowest 2 are held. Water was split on it, at places that were sought with the learned potential PET-MAD and ranked in r²SCAN+rVV10. Its back has the same ending, which is held too. Here its cell has 88 O, 48 Ga, 31 H, W and 5 F in all, on 1.37 nm², which makes 0.73 of the added species per nm². The clean face is metastable, as a rearranged form of a slab of 168 atoms lies about 0.9 eV lower in r²SCAN+rVV10.", "definition": "A binding energy is the energy that takes one electron out of that atom's core shell, with the other electrons relaxed and the nuclei held, as in the main line of an X-ray photoelectron spectrum (XPS). It counts from the clean face's vacuum level, with the substrate's own lines held where they are on the clean face, as spectra are aligned in practice. A measured spectrum counts from the sample's Fermi level, and so lies several eV lower, so it's the distances between the lines here, the substrate's included, that compare with one. A shift is this line less the other, so that a positive one is a higher binding energy. Its initial-state part is the change in the depth of the shell's Kohn–Sham level without a hole, and its final-state part is the rest, which is negative where the hole is better screened. Satellites, multiplets and vibrations are left out.", "method": "Plane-wave PAW DFT in VASP 6.6.1, in r²SCAN, HSE06 and PBEsol, all on that one structure, with a cutoff of 450 eV, real-space projectors, Gaussian smearing of 0.05 eV, the Γ point, and the Coulomb kernel cut off across the vacuum. The PAW files are O, Ga_d, H, W_sv_GW and F. Each energy is the difference of two self-consistent total energies, with and without the hole (ΔSCF). The hole is spherical and has no spin, and the rest of the core is frozen. The runs have no spin. The electron leaves the slab. Our own classical correction turns the thin slab, with a hole in every cell, into a thick solid with one hole. It treats the hole as a charge in a layered dielectric (after Komsa and Pasquarello, Phys. Rev. Lett. 110, 095505, 2013), whose permittivity is the slab's own answer to a field in r²SCAN. With a hole the bands' fillings are held, with few or no empty bands, so VASP's warnings of too few bands and of their order are expected. The energy is minimised until a step gains under 3 meV, or for at most 16 steps (twice, if those still gain over 30), in PBEsol from the ground state's orbitals, and then in each other functional from the last one's. That aims at the state which grows out of the ground state, though where the hole pulls an empty level down, electrons can drift into it. Charges are Bader's, from critic2, and count the hole's own. They're only a rough guide to a shift, since a hole makes its atom's basin swell, and the border between two atoms of one element moves easily. So a species' gain of Bader electrons overstates what the hole draws from the slab, most of all where its atom is bonded to the surface. A bond here is a distance within about 0.4 Å of the sum of two covalent radii.", "scale": "The calculation gives only differences, so each functional is made to match one measured line of each element, which no shift depends on: W 4f7/2 at 31.4 eV from the Fermi level in tungsten (as given by the X-Ray Data Booklet), with HSE06 made to match r²SCAN on a smaller cell of it; F 1s at 694.31 eV in HF gas (as given by Beach, 1985); O 1s at 539.9 eV in H2O gas (as given by Ozaki et al., 2016); Ga 2p3/2 at 1116.4 eV from the Fermi level in gallium (as given by the X-Ray Data Booklet), with HSE06 made to match r²SCAN on GaMe3 gas instead. ", "known_errors": "Our lab check was on OH, water and small molecules on oxides, half of them on TiO₂. r²SCAN missed 14 measured shifts between two lines of one element in one sample by 0.30 eV on average, or 11% of their mean size (HSE06 by 0.31 eV and PBEsol by 0.29 eV), and by 1.1 at most, and had the right sign in 14 of the 14 of 0.2 eV or more. It missed 4 distances between lines of unlike elements by 0.34 eV on average, or 0.16% (HSE06 by 0.26 eV and PBEsol by 0.53 eV), and by 0.5 at most. That met our own marks. It had no case like this one, with such a species on this sort of substrate, so these values' errors may be larger. A transition metal's own line in a compound is less sure: r²SCAN missed 6 measured shifts of Ti, Cr, Fe and Co between gases by 0.45 eV on average, or 18% (HSE06 by 0.30 eV). The scale of W and Ga is set in a metallic crystal, and carries over to other materials less well. On such scales r²SCAN's binding energies of gases were off from measurements by -0.1 to +0.1 eV for Sn, -1.2 to -0.3 eV for Ti, -1.1 to -0.3 eV for Cr, +0.3 to +0.4 eV for Fe and +0.2 to +0.9 eV for Co (at most 0.3%), and no other element was tested. A distance between such a line and another element's has that error too, and shifts between like compounds should be surer. On the molecules by which we chose the PAW files, r²SCAN's shifts differed on average from those of all-electron PySCF, whose whole core relaxes, by 0.07 eV for W (1%; 4 molecules; 0.03 eV in the final-state part alone), 0.03 eV for F (3%; 8 molecules; 0.01 eV in the final-state part alone), 0.03 eV for O (2%; 8 molecules; 0.05 eV in the final-state part alone) and 0.04 eV for Ga (2%; 4 molecules; 0.29 eV in the final-state part alone). In tests on a few insulators and semiconductors, a line moved by 0.03 eV on average and 0.16 at most with the holes twice as far apart, at the same coverage (21 holes, in PBEsol); by 0.03 eV on average and 0.10 at most with a thicker slab (9 holes, in PBEsol); by 0.01 eV on average and 0.08 at most with a finer k-mesh (15 holes, in PBEsol); by 0.03 eV on average and 0.13 at most with a cutoff of 600 eV and exact projectors (9 holes, in r²SCAN). Between our thin slabs of one compound, the distance of the substrate's own lines from each other varies by up to about 0.4 eV (0.7 in SrTiO₃). No shift of a surface species from a free molecule was checked against measurements, and such a one also has the error of the face's vacuum level. The lines are for this coverage, and include the field of the species in the other cells. In three PBEsol tests outside metals, a quarter of the coverage moved a line by 0.14 to 0.37 eV, or 14 to 27% of the species' change to the vacuum level. A line also depends on its structure: bonds 0.02 Å shorter moved one molecule's Hf 4f by 0.22 eV.", "substrate": {"about": "Its own lines are of a hole on one atom near the clean slab's middle, which is only 6 Å under its outermost atoms, moved by their initial-state shifts to the mean of that element's atoms there.", "binding_energy_eV": {"Ga 2p3/2": {"r²SCAN": 1122.49, "HSE06": 1122.66, "PBEsol": 1122.23}, "O 1s": {"r²SCAN": 535.74, "HSE06": 535.76, "PBEsol": 535.77}}, "standard_deviation_of_those_atoms'_levels_in_r²SCAN_eV": {"Ga": 0.1, "O": 0.19}, "electronic_permittivity_in_the_slab's_middle_in_r²SCAN": 3.7, "change_of_the_vacuum_level_from_the_clean_face's_in_r²SCAN_eV": 0.73}, "lines": [{"line": "W 4f7/2", "atom": "W1", "which_is": "W in F5W, bonded to 5 F, and to O of the surface", "atoms_like_it_with_itself": 1, "bond_lengths_ang": {"F": [1.84, 1.85, 1.87, 1.89, 1.92], "surface O": [1.78]}, "height_over_the_clean_face's_outermost_heavy_atom_ang": 1.0, "doubt": "Its energy was slow to settle, probably as electrons drifted into a level that the hole pulls down. So every functional's value may include some or all of that transfer, and a measured line may be split, or lie higher. The functionals differ by over 1 eV, which is far more than usual.", "binding_energy_eV": {"r²SCAN": 42.44, "HSE06": 43.09, "PBEsol": 41.83}, "shifts": [{"from": "free WF6's W bonded to 6 F", "eV": {"r²SCAN": -3.43, "HSE06": -3.36, "PBEsol": -3.35}, "initial-state_part_in_r²SCAN_eV": -1.66, "final-state_part_in_r²SCAN_eV": -1.77}], "in_r²SCAN": {"bader_charge_without_and_with_the_hole_e": [3.33, 3.16], "species'_gain_of_bader_electrons_with_the_hole": 0.58, "correction_for_the_hole's_images_already_included_eV": 2.59}}, {"line": "F 1s", "atom": "F2", "which_is": "F in F5W, bonded to W", "atoms_like_it_with_itself": 1, "bond_lengths_ang": {"W": [1.89]}, "height_over_the_clean_face's_outermost_heavy_atom_ang": 2.3, "doubt": "Its energy was slow to settle, probably as electrons drifted into a level that the hole pulls down. So every functional's value may include some or all of that transfer, and a measured line may be split, or lie higher. ", "binding_energy_eV": {"r²SCAN": 690.08, "HSE06": 690.14, "PBEsol": 690.01}, "shifts": [{"from": "free WF6's F bonded to W", "eV": {"r²SCAN": -3.32, "HSE06": -3.31, "PBEsol": -3.33}, "initial-state_part_in_r²SCAN_eV": -2.25, "final-state_part_in_r²SCAN_eV": -1.07}], "in_r²SCAN": {"bader_charge_without_and_with_the_hole_e": [-0.63, 0.05], "species'_gain_of_bader_electrons_with_the_hole": 0.28, "correction_for_the_hole's_images_already_included_eV": 2.82}}, {"line": "F 1s", "atom": "F3", "which_is": "F in F5W, bonded to W", "atoms_like_it_with_itself": 4, "bond_lengths_ang": {"W": [1.87]}, "hydrogen_bonds": ["accepted from O, 1.93 Å from the H"], "height_over_the_clean_face's_outermost_heavy_atom_ang": 1.1, "binding_energy_eV": {"r²SCAN": 691.03, "HSE06": 691.08, "PBEsol": 690.92}, "shifts": [{"from": "free WF6's F bonded to W", "eV": {"r²SCAN": -2.37, "HSE06": -2.37, "PBEsol": -2.42}, "initial-state_part_in_r²SCAN_eV": -1.27, "final-state_part_in_r²SCAN_eV": -1.1}], "in_r²SCAN": {"bader_charge_without_and_with_the_hole_e": [-0.64, 0.04], "species'_gain_of_bader_electrons_with_the_hole": 0.2, "range_of_the_like_atoms'_initial-state_shifts_from_this_one_eV": [-0.04, 0.17], "correction_for_the_hole's_images_already_included_eV": 2.7}}, {"line": "O 1s", "atom": "O4", "which_is": "surface O bonded to Ga, and to W of the species", "atoms_like_it_with_itself": 1, "bond_lengths_ang": {"Ga": [1.98], "species W": [1.78]}, "height_over_the_clean_face's_outermost_heavy_atom_ang": -0.3, "binding_energy_eV": {"r²SCAN": 536.96, "HSE06": 537.07, "PBEsol": 536.9}, "shifts": [{"from": "the substrate's own line", "eV": {"r²SCAN": 1.22, "HSE06": 1.31, "PBEsol": 1.13}, "initial-state_part_in_r²SCAN_eV": 1.25, "final-state_part_in_r²SCAN_eV": -0.03}], "in_r²SCAN": {"bader_charge_without_and_with_the_hole_e": [-1.03, -0.66], "correction_for_the_hole's_images_already_included_eV": 2.64}}], "agreement_of_the_functionals": {"shifts_whose_sign_they_agree_on": 4, "shifts_whose_sign_they_disagree_on": 0, "their_mean_span": "0.09 eV, or 3% of the shifts' mean size"}, "clean_face's_top_atoms'_binding_energies_in_r²SCAN_eV": ["O bonded to H and Ga, 0.2 Å deep: 536.30", "O bonded to H and Ga, 0.6 Å deep: 536.90", "O bonded to H and 2 Ga, 1.7 Å deep: 536.92", "O bonded to 3 Ga, 1.9 Å deep: 535.66", "O bonded to 4 Ga, 3.3 Å deep: 535.92"], "structure": {"about": "In Å, with z along the outward normal. The atoms with lines are numbered, and the rest of the species and the slab's nearest atoms follow.", "cell_ang": [[11.595, 0.0, 0.0], [-2.913, 11.854, 0.0], [0.0, 0.0, 24.0]], "atoms": ["W1 0.00 0.00 0.00", "F2 1.34 -0.01 1.33", "F3 0.17 1.87 0.08", "O4 -1.20 0.00 -1.31", "F -1.25 0.04 1.35", "F 0.12 -1.85 0.07", "F 1.49 0.00 -1.21", "H -0.86 3.29 -0.72", "Ga -2.37 -0.04 -2.91", "H 0.87 -2.38 -1.99", "H 1.32 1.87 -2.50", "Ga 3.36 -0.06 -2.87", "H 0.96 -4.15 -0.64", "H -2.13 2.40 -2.08", "O -2.66 1.83 -2.75", "O 0.39 1.95 -2.83", "O -1.29 3.64 -1.51", "O -2.73 -1.86 -2.79", "O 0.32 -2.12 -2.75", "O 3.00 1.89 -2.75", "O -1.16 -4.14 -1.19", "O 3.01 -1.91 -2.84", "H 4.38 0.02 -0.64", "O 1.78 -4.09 -1.15", "O -1.27 -0.04 -4.40", "O 1.86 -0.13 -4.27", "O 4.69 0.02 -1.55", "Ga -1.32 -3.03 -2.61", "H 3.57 2.41 -2.08", "H -2.03 -4.24 -0.77", "Ga 0.31 0.85 -4.33"]}, "run_times": ["the ground state of a slab in VASP, in PBEsol and then r²SCAN and then HSE06, with its answer to a field (173 atoms): 6,661 s on 16 vCPUs (AMD EPYC).", "a core hole of a slab in VASP, in PBEsol and then r²SCAN and then HSE06, 4 runs (173 atoms): 2,589 to 5,023 s each on 16 vCPUs (AMD EPYC, Intel Xeon)."]}